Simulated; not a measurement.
{"formula": "YbPtSn", "space_group": "P-62m", "property": "orbital make-up of the electronic states", "method": {"name": "r²SCAN, with Löwdin's projections of the states", "program": "our DFT code", "known_error": "In our tests on 61 crystals, our DFT code and VASP agreed within 0.05 eV on a centre and 1 point on a share nine times in ten, but another choice of orbitals often changes a share by 10 to 60% of itself, and typically moves a centre by 0.1 eV, or by 0.3 for an early metal's d and 0.7 for a metal's p."}, "notes": ["Our DFT code projects the states on free atoms' orbitals, made orthogonal by Löwdin's method, and our own script averages over energy, so counts and shares are approximate.", "A shell's centre is the mean energy of the middle 80% of its filled states, over all its element's atoms, and its marks are the means around their 10% and 90% points. Its count includes its share of the bonds, so a formally empty shell has one too.", "Energies are from the Fermi level, and states are counted down to −12 eV, or −17 for Yb 5d, Sn 5s and Sn 5p. A shell may have gaps between its marks, so its centre is a mean and needn't be a level. Weight in a distant band can pull a mark far out, and the centre too.", "Densities of states are of both spins, and are converged to about 5%, except beside narrow peaks and in dips. Those at the Fermi level are averaged over about 0.1 eV, so beside a steep edge they take in its tail.", "The rest of the states lies in shells that aren't named, such as most elements' outer s, or in no orbital, as between the atoms. Most metals' empty p shells aren't projected on, so their neighbours' counts and shares take in part of that weight.", "The d shell of Yb is wide enough to take in part of the neighbours' states, so its weight in the filled states and at the Fermi level can be too high.", "These states are calculated without spin–orbit coupling, which would split Pt 5d, Sn 5p and Yb 4f.", "The remaining notes are on the crystal's structure and ground state.", "A real form can lie above another if it is made at high pressure or temperature. DFT can also misrank two forms, as r²SCAN puts rutile above anatase, and hcp Co above bcc.", "r²SCAN binds trivalent Yb too weakly, by about 0.6 eV for each Yb atom beyond its usual error, and divalent YbCl₂ by 0.4, in our tests against measurement. It also puts Yb's filled 4f levels too high, which narrows the gap of a compound of divalent Yb or closes it."], "caution": "The crystal's structure or ground state is in some doubt; see the notes after the results.", "structure": {"cell": {"a": 7.455, "c": 4.025}, "sites": [["Yb", "3f", 0.4071, 0, 0], ["Pt", "1a", 0, 0, 0], ["Pt", "2d", "1/3", "2/3", 0.5], ["Sn", "3g", 0.7403, 0, 0.5]], "relaxed_in": "r²SCAN", "starting_structure": "a calculated one from the Materials Project"}, "values": {"filled_shells": {"Yb 5d": {"electrons_per_atom": 1.9, "centre_eV": -3.66, "lower_mark_eV": -8.4, "upper_mark_eV": -0.5}, "Yb 4f": {"electrons_per_atom": 13.7, "centre_eV": -0.33, "lower_mark_eV": -0.5, "upper_mark_eV": -0.2}, "Pt 5d": {"electrons_per_atom": 9.0, "centre_eV": -3.54, "lower_mark_eV": -4.7, "upper_mark_eV": -2.2}, "Sn 5s": {"electrons_per_atom": 1.2, "centre_eV": -7.85, "lower_mark_eV": -9.9, "upper_mark_eV": -2.7}, "Sn 5p": {"electrons_per_atom": 2.7, "centre_eV": -3.19, "lower_mark_eV": -6.0, "upper_mark_eV": -0.6}}, "states_at_the_fermi_level_per_eV_per_atom": 1.1, "mean_states_per_eV_per_atom_in_ranges_from_the_fermi_level": {"−1.5 to 0 eV": 3.44, "−0.3 to 0 eV": 5.27, "0 to 0.3 eV": 0.8, "0 to 1.5 eV": 0.41}, "shares_at_the_fermi_level_percent": {"Yb 4f": 49, "Sn 5p": 21, "Yb 5d": 16, "Pt 5d": 8, "Sn 5s": 1, "the rest": 5}, "states_at_the_fermi_level_per_eV_per_atom_of_its_element": {"Yb 5d": 0.53, "Yb 4f": 1.63, "Pt 5d": 0.26, "Sn 5s": 0.026, "Sn 5p": 0.69}}, "ground_state": {"method": "r²SCAN", "program": "our DFT code", "energy_above_hull_meV_per_atom": 15, "magnetic_order": "none"}, "notes_on_the_results": {"notes": ["Within 1.5 eV of the Fermi level the density of states, per eV and atom and averaged over about 0.1 eV, is highest (18.79) at −0.35 eV. It stays above half of that from −0.42 to −0.23 eV. Within 1.5 eV of the Fermi level it is lowest (0.24) at +1.00 eV.", "The remaining notes are on the crystal's structure and ground state.", "The crystal lies 15 meV per atom above another structure of this formula, one built by analogy with a form of YPtSn, in space group Pnma.", "Spin–orbit coupling takes the ground state's density of states at the Fermi level from 1.10 to 1.98 per eV per atom. So large a change may come from a sharp peak, and is then unreliable."]}, "run_times": {"this_property": ["Our DFT code, r²SCAN single point with density of states (9 atoms, 324 k-points, 1,600-point k-mesh for the density of states): 47 s on 16 vCPUs (AMD EPYC)."]}}